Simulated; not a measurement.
{"material": "amorphous Si₅₁H₄₉ at 1.882 g/cm³", "family": "covalent amorphous films", "design": {"base": "Si", "second": "H", "second_percent": 49, "third": null, "third_percent": 0, "fourth": null, "fourth_percent": 0, "packing": 93}, "nominal_atomic_percent": {"H": 49.0, "Si": 51.0}, "method": "One cell of this glass, which learned potentials quenched from the melt and DFT then relaxed. One cell's values scatter about the glass's. Springs hindered gas molecules from forming while it was hot, and where there is Si they also hinder any O from bonding to C or H. The density is an input. So fast a quench leaves far more dangling bonds than a real film has, and the composition may really crystallise or unmix. VASP then calculated the cells in r²SCAN+rVV10 at one k-point, without spin. A cell counts as relaxed if no force is over 0.15 eV/Å. A learned potential proposes how the ions follow a strain or a field, and directions in which it slides are pinned. That can leave one cell's modulus a fifth too high. The moduli are Voigt's averages, an upper bound. Neighbours are counted within 0.4 Å of the sum of their covalent radii but not across four-membered rings, and their means are over the atoms other than hydrogen. The mean bond length averages each kind of bond's median, and leaves out bonds to hydrogen. The formation energy is from the elements' crystals and molecules, whose runs had their own cutoff and k-meshes, with no correction. The electrons' responses are plain r²SCAN's. The spectrum is of independent electrons on a finer mesh, with the empty bands raised by HSE06's shift. The index is at 633 nm, from ε∞ in a finite field, with that spectrum's dispersion. A defect's absorption can pull a cell's index below √ε∞.", "check_against_measurements": {"summary": "Against measurements on deposited films, at their measured densities, this method's mean error, and its root-mean-square error in a change, were: Young's modulus 15% high and 31% (9 cases, and 4 with no value); index 31% high and 76% (10 cases, and 7 with no value); dielectric constant κ 4% low and 23% (13 cases, and 1 with no value). Over amorphous materials of all sorts, they were 1% high and 2% for 50 bond lengths, and 1% high and 13% for 53 coordination numbers. The index did no better than predicting no change. No formation energy or thermal conductivity was compared.", "properties": {"Young's modulus": {"bar": "missed, with an error in a change of 31%, against a bar of 22% and 143% for predicting no change", "least_change_taken_as_resolved": "37%"}, "dielectric constant κ": {"bar": "missed, with an error in a change of 23%, against a bar of 15% and 40% for predicting no change", "least_change_taken_as_resolved": "27%"}, "mean bond length": {"bar": "missed, with an error in a change of 2.7% among films, against a bar of 2% and 22% for predicting no change", "least_change_taken_as_resolved": "4%"}, "mean coordination number": {"bar": "missed, with an error in a change of 13% (15% among films), against a bar of 10% and 69% for predicting no change", "least_change_taken_as_resolved": "17%"}}, "failed": {"refractive index": "an error in a change of 76%, against a bar of 3.5% and 18% for predicting no change"}}, "atoms_in_the_cell": {"H": 74, "Si": 77}, "density_g_per_cm3": 1.882, "youngs_modulus_gpa": 54.765, "mean_coordination": 4.0, "mean_bond_length_angstrom": 2.319, "formation_energy_ev_per_atom": 0.167, "pressure_gpa": 3.658, "static_dielectric_constant": 9.969, "refractive_index": 2.982, "bulk_modulus_gpa": 44.486, "shear_modulus_gpa": 21.148, "electronic_dielectric_constant": 8.138, "hse06_gap_between_levels_at_gamma_ev": 1.428, "failures": [], "structure_from_the_learned_potential": {"cubic_cell_side_angstrom": 12.544, "positions_angstrom": {"H": [[9.709, 5.638, 3.784], [7.742, 10.518, 7.985], [9.926, 7.264, 1.664], [10.267, 7.7, 9.932], [10.088, 4.663, 1.596], [2.497, 7.742, 9.986], [5.88, 8.039, 6.03], [9.151, 9.876, 2.233], [5.578, 2.837, 11.523], [8.468, 6.271, 0.035], [7.938, 9.743, 4.662], [10.831, 7.611, 3.847], [8.819, 2.052, 1.307], [5.385, 5.755, 5.968], [0.165, 5.311, 6.718], [6.74, 12.331, 9.647], [5.622, 9.708, 7.545], [5.138, 0.062, 0.27], [5.959, 9.448, 4.132], [9.468, 0.512, 12.312], [1.907, 11.076, 7.64], [0.5, 3.282, 3.496], [10.433, 5.956, 11.886], [7.873, 4.82, 10.636], [2.902, 0.37, 7.688], [6.377, 7.734, 11.717], [7.731, 0.235, 7.473], [12.28, 6.51, 8.755], [3.51, 5.256, 4.219], [7.467, 8.179, 7.984], [9.835, 6.941, 7.639], [1.305, 8.896, 5.782], [0.596, 7.46, 3.284], [4.376, 11.236, 1.819], [3.365, 9.523, 6.76], [10.365, 11.316, 4.365], [7.094, 5.754, 4.665], [11.517, 3.892, 4.85], [4.756, 6.854, 9.926], [2.0, 7.503, 7.609], [2.746, 8.365, 4.114], [11.216, 11.934, 6.042], [6.518, 9.397, 1.899], [7.94, 5.56, 2.209], [10.071, 11.959, 9.969], [9.079, 8.58, 12.403], [7.459, 1.922, 11.862], [11.398, 1.866, 12.123], [7.88, 4.029, 0.345], [11.76, 3.332, 1.482], [4.181, 8.967, 8.902], [12.178, 8.52, 1.689], [6.533, 1.069, 1.499], [11.87, 5.37, 2.962], [7.287, 12.229, 11.903], [4.424, 6.379, 2.92], [7.162, 9.896, 12.239], [8.904, 11.334, 5.953], [8.155, 5.618, 6.653], [9.049, 1.327, 8.947], [7.162, 7.737, 3.499], [11.197, 7.891, 12.158], [6.578, 9.373, 9.982], [8.355, 7.166, 10.511], [0.908, 11.303, 5.138], [8.592, 7.542, 5.212], [0.135, 7.998, 10.341], [10.621, 6.049, 5.779], [9.721, 11.746, 7.869], [5.814, 4.976, 11.801], [0.854, 3.004, 12.179], [7.191, 11.191, 2.518], [2.457, 1.629, 9.008], [7.9, 2.924, 7.274]], "Si": [[11.185, 2.92, 5.925], [6.648, 4.343, 4.766], [3.73, 2.195, 4.846], [3.627, 11.18, 3.103], [5.333, 0.266, 9.765], [6.517, 3.232, 6.81], [5.259, 4.08, 8.521], [4.846, 6.939, 1.605], [2.26, 1.85, 1.441], [8.201, 0.079, 6.075], [8.467, 9.252, 7.726], [6.468, 1.655, 2.866], [1.485, 10.537, 8.955], [12.027, 0.412, 2.762], [12.17, 5.094, 9.204], [3.124, 4.527, 7.764], [9.063, 5.685, 7.825], [4.985, 3.416, 3.377], [4.566, 10.387, 6.768], [8.187, 2.965, 3.699], [8.735, 7.495, 0.807], [11.154, 11.708, 7.507], [2.699, 2.389, 10.264], [0.772, 4.46, 12.446], [6.446, 0.091, 4.606], [5.726, 6.288, 8.95], [2.239, 0.773, 11.874], [2.905, 6.646, 6.808], [12.07, 6.326, 5.836], [9.488, 1.643, 5.023], [1.768, 5.377, 1.699], [11.349, 4.925, 11.361], [10.46, 2.788, 11.42], [2.708, 0.689, 3.456], [3.291, 8.596, 1.103], [5.014, 2.519, 10.197], [12.025, 9.671, 8.166], [3.057, 9.109, 9.851], [12.214, 0.878, 8.647], [9.995, 10.773, 10.872], [2.585, 5.693, 11.424], [4.244, 12.138, 11.725], [2.242, 5.329, 4.997], [5.273, 10.671, 4.602], [6.189, 9.17, 11.399], [4.027, 9.844, 11.833], [10.584, 3.955, 7.909], [12.468, 8.55, 6.2], [11.066, 8.983, 4.405], [0.756, 12.202, 10.399], [0.798, 0.182, 4.689], [7.847, 6.016, 9.755], [1.825, 4.444, 9.641], [8.595, 11.253, 2.071], [2.27, 9.33, 3.066], [5.336, 1.329, 6.202], [4.574, 5.235, 0.028], [12.11, 10.792, 11.843], [9.12, 4.809, 2.71], [0.496, 1.682, 6.517], [9.959, 12.471, 3.512], [1.664, 7.278, 0.258], [3.592, 3.832, 1.564], [8.477, 2.707, 0.03], [6.865, 7.971, 2.069], [0.434, 6.044, 3.692], [8.624, 11.831, 12.381], [4.314, 12.478, 7.722], [0.185, 2.521, 2.259], [2.151, 3.267, 6.094], [0.438, 11.468, 1.305], [10.14, 9.035, 9.325], [12.528, 9.639, 2.619], [5.173, 6.98, 6.781], [8.938, 8.975, 5.423], [12.499, 8.45, 11.746], [10.289, 2.098, 9.231]]}}, "structure_relaxed_by_dft": {"cubic_cell_side_angstrom": 12.544, "positions_angstrom": {"H": [[9.721, 5.598, 3.755], [7.752, 10.524, 7.97], [9.962, 7.298, 1.708], [10.259, 7.73, 9.974], [10.055, 4.634, 1.534], [2.527, 7.778, 9.966], [5.838, 8.043, 6.028], [9.209, 9.896, 2.222], [5.506, 2.853, 11.541], [8.53, 6.304, 0.035], [7.879, 9.755, 4.677], [10.853, 7.644, 3.865], [8.738, 2.011, 1.255], [5.363, 5.722, 6.022], [0.209, 5.376, 6.718], [6.725, 12.35, 9.619], [5.67, 9.747, 7.502], [5.184, 0.114, 0.266], [5.94, 9.448, 4.098], [9.408, 0.522, 12.263], [1.923, 11.102, 7.678], [0.579, 3.202, 3.568], [10.372, 5.944, 11.85], [7.823, 4.757, 10.579], [2.901, 0.392, 7.62], [6.387, 7.693, 11.716], [7.702, 0.25, 7.446], [12.289, 6.493, 8.798], [3.526, 5.26, 4.244], [7.477, 8.156, 7.986], [9.868, 6.939, 7.686], [1.317, 8.96, 5.773], [0.529, 7.418, 3.186], [4.368, 11.235, 1.794], [3.373, 9.535, 6.76], [10.303, 11.297, 4.348], [7.106, 5.781, 4.663], [11.523, 3.907, 4.862], [4.727, 6.843, 9.967], [1.944, 7.491, 7.607], [2.769, 8.314, 4.102], [11.243, 11.932, 6.048], [6.541, 9.425, 1.871], [7.905, 5.529, 2.19], [10.103, 11.998, 9.956], [9.143, 8.626, 12.417], [7.396, 1.921, 11.77], [11.335, 1.846, 12.161], [7.787, 4.016, 0.329], [11.771, 3.308, 1.577], [4.206, 9.072, 8.909], [12.135, 8.515, 1.695], [6.496, 1.067, 1.495], [11.886, 5.24, 3.008], [7.21, 12.187, 11.901], [4.469, 6.395, 2.933], [7.23, 9.856, 12.186], [8.937, 11.332, 5.979], [8.176, 5.638, 6.621], [9.021, 1.308, 8.95], [7.192, 7.766, 3.496], [11.238, 7.829, 12.214], [6.575, 9.319, 9.938], [8.383, 7.106, 10.515], [1.008, 11.279, 5.203], [8.592, 7.524, 5.198], [0.142, 8.03, 10.349], [10.636, 6.088, 5.77], [9.718, 11.743, 7.908], [5.807, 4.985, 11.766], [0.792, 2.969, 12.16], [7.217, 11.206, 2.543], [2.458, 1.606, 8.995], [7.929, 2.963, 7.307]], "Si": [[11.184, 2.913, 5.915], [6.675, 4.363, 4.763], [3.745, 2.202, 4.887], [3.608, 11.17, 3.076], [5.316, 0.28, 9.76], [6.546, 3.256, 6.808], [5.256, 4.102, 8.516], [4.895, 6.946, 1.612], [2.299, 1.847, 1.462], [8.213, 0.068, 6.057], [8.463, 9.244, 7.711], [6.445, 1.664, 2.859], [1.473, 10.565, 8.989], [12.085, 0.336, 2.768], [12.148, 5.068, 9.223], [3.107, 4.531, 7.78], [9.065, 5.691, 7.813], [4.986, 3.439, 3.423], [4.577, 10.403, 6.743], [8.183, 2.956, 3.677], [8.795, 7.531, 0.813], [11.144, 11.708, 7.515], [2.681, 2.352, 10.265], [0.706, 4.408, 12.517], [6.456, 0.092, 4.585], [5.692, 6.328, 8.957], [2.249, 0.75, 11.908], [2.85, 6.641, 6.794], [12.085, 6.388, 5.845], [9.494, 1.63, 4.997], [1.798, 5.422, 1.658], [11.305, 4.903, 11.382], [10.406, 2.765, 11.433], [2.739, 0.69, 3.485], [3.346, 8.609, 1.122], [4.989, 2.539, 10.19], [12.034, 9.671, 8.178], [3.077, 9.153, 9.866], [12.204, 0.881, 8.661], [9.991, 10.81, 10.856], [2.569, 5.668, 11.462], [4.275, 12.151, 11.745], [2.22, 5.3, 4.965], [5.263, 10.678, 4.57], [6.226, 9.133, 11.375], [4.077, 9.855, 11.852], [10.567, 3.934, 7.908], [12.464, 8.63, 6.163], [11.031, 9.046, 4.39], [0.719, 12.21, 10.446], [0.831, 0.141, 4.717], [7.82, 5.989, 9.737], [1.806, 4.414, 9.666], [8.609, 11.257, 2.038], [2.261, 9.302, 3.083], [5.381, 1.336, 6.205], [4.59, 5.229, 0.035], [12.067, 10.799, 11.9], [9.107, 4.792, 2.669], [0.487, 1.659, 6.526], [9.984, 12.47, 3.469], [1.72, 7.338, 0.216], [3.62, 3.838, 1.593], [8.39, 2.697, 12.536], [6.907, 8.002, 2.061], [0.387, 6.04, 3.689], [8.575, 11.828, 12.342], [4.312, 12.493, 7.701], [0.23, 2.479, 2.314], [2.128, 3.262, 6.111], [0.595, 11.438, 1.301], [10.13, 9.054, 9.33], [12.53, 9.629, 2.614], [5.121, 6.983, 6.777], [8.902, 8.97, 5.405], [12.491, 8.467, 11.761], [10.261, 2.081, 9.236]]}}, "run_times": ["melt and quenches on learned NEPs in LAMMPS, and an anneal on PET-MAD-S 1.6, 6 runs (151 atoms): 7,262 to 8,896 s each on 4 vCPUs (AMD EPYC).", "r²SCAN+rVV10 relaxation in VASP, 6 runs (151 atoms): 440 to 1,036 s each on 16 vCPUs (AMD EPYC, Intel Xeon).", "r²SCAN response to a field in VASP, with no result: 1,629 s on 16 vCPUs (Intel Xeon).", "r²SCAN+rVV10 elastic constants in VASP, 6 runs (151 atoms): 670 to 1,041 s each on 16 vCPUs (AMD EPYC, Intel Xeon).", "HSE06 levels in VASP, 4 runs (151 atoms): 60 to 95 s each on 16 vCPUs (AMD EPYC, Intel Xeon).", "r²SCAN optical spectrum in VASP, 4 runs (151 atoms): 255 to 306 s each on 16 vCPUs (AMD EPYC, Intel Xeon).", "r²SCAN response to a field in VASP, 3 runs (151 atoms): 581 to 964 s each on 16 vCPUs (AMD EPYC, Intel Xeon).", "r²SCAN+rVV10 force constants in VASP, 3 runs (151 atoms): 457 to 588 s each on 16 vCPUs (AMD EPYC, Intel Xeon)."]}